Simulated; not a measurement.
{"formula": "Zr5Ge2Te2", "space_group": "Cmce", "property": "Bader charges", "method": {"name": "r²SCAN, with Bader's analysis of the density", "program": "our DFT code", "known_error": "In our tests on over 100 crystals, our DFT code's and VASP's mean charges of an element differed by 0.01 e in the median, and by about 0.3 e at most, in perchlorates, where our DFT code's match a calculation with all the electrons."}, "notes": ["Sites are numbered by element in the order of the structure's list, and are given only where an element's atoms differ by 0.05 e or more.", "A Bader charge is not an oxidation state: in a salt it's usually smaller, and in an alloy it also counts how the atoms share the space.", "Our own script averages the atoms' charges, and gives any maximum of the density on a bond between two like atoms of a non-metal or metalloid to those atoms.", "Electrons between the atoms, as in an electride, count as an atom's unless the density has a maximum there.", "The values leave out spin–orbit coupling."], "structure": {"cell": {"a": 14.685, "b": 7.267, "c": 7.229}, "sites": [["Zr", "4a", 0, 0, 0], ["Zr", "16g", 0.123, 0.1649, 0.332], ["Ge", "8f", 0, 0.1309, 0.63], ["Te", "8d", 0.2056, 0, 0]], "relaxed_in": "r²SCAN", "starting_structure": "a calculated one from the Alexandria database"}, "values": {"mean_charges_e": {"Zr": 1.24, "Ge": -1.68, "Te": -1.41}, "charges_of_unlike_sites_e": {"Zr1": 1.03, "Zr2": 1.29}, "mean_basin_volumes_Å3": {"Zr": 16.4, "Ge": 23.0, "Te": 32.3}}, "ground_state": {"method": "r²SCAN", "program": "our DFT code", "energy_above_hull_meV_per_atom": 31, "magnetic_order": "none"}, "run_times": {"this_property": ["Our DFT code, r²SCAN single point with Bader charges (18 atoms, 256 k-points): 26 s on 16 vCPUs (AMD EPYC)."]}}